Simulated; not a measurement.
{"formula": "Pt2Te", "space_group": "C2/m", "property": "Bader charges", "method": {"name": "r²SCAN, with Bader's analysis of the density", "program": "our DFT code", "known_error": "In our tests on over 100 crystals, our DFT code's and VASP's mean charges of an element differed by 0.01 e in the median, and by about 0.3 e at most, in perchlorates, where our DFT code's match a calculation with all the electrons."}, "notes": ["Sites are numbered by element in the order of the structure's list, and are given only where an element's atoms differ by 0.05 e or more.", "A Bader charge is not an oxidation state: in a salt it's usually smaller, and in an alloy it also counts how the atoms share the space.", "Our own script averages the atoms' charges, and gives any maximum of the density on a bond between two like atoms of a non-metal or metalloid to those atoms.", "Electrons between the atoms, as in an electride, count as an atom's unless the density has a maximum there.", "The values leave out spin–orbit coupling."], "values": {"mean_charges_e": {"Pt": -0.27, "Te": 0.55}, "charges_of_unlike_sites_e": {"Pt1": -0.22, "Pt2": -0.33}, "mean_basin_volumes_Å3": {"Pt": 18.9, "Te": 20.2}}, "structure": {"cell": {"a": 11.647, "b": 3.826, "c": 5.274, "beta": 99.16}, "sites": [["Pt", "4i", 0.0176, 0, 0.2576], ["Pt", "4i", 0.3181, 0, 0.672], ["Te", "4i", 0.3636, 0, 0.1945]], "relaxed_in": "r²SCAN", "starting_structure": "a calculated one from the Alexandria database"}, "ground_state": {"method": "r²SCAN", "program": "our DFT code", "energy_above_hull_meV_per_atom": 75, "magnetic_order": "none"}, "run_times": {"this_property": ["Our DFT code, r²SCAN single point with Bader charges (6 atoms, 800 k-points): 37 s on 4 vCPUs (AMD EPYC)."]}}